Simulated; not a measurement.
{"material": "amorphous Ho₀.₇Tb₀.₃O₁.₅ on GaN", "family": "amorphous insulators on GaN and silicon carbide", "design": {"channel": "GaN", "host": "Ho", "guest": "Tb", "share": 0.3, "nitrogen": 0}, "what": "one periodic stack of amorphous Ho₀.₇Tb₀.₃O₁.₅ and GaN(0001), with two interfaces", "formula": "Ga120Ho28Tb12H18N120O69", "method": "Quenched from the melt with the learned potential PET-MAD, and partly relaxed in r²SCAN (our DFT code) with the channel's inner planes held. The barriers use this stack's line-up, HSE06 edges for the channel, and dielectric-dependent PBE0 edges for the vibrating glass. The channel is two mirrored halves, whose backs are capped with hydrogen and face each other across a gap.", "check_against_measurements": {"summary": "Barriers for holes were compared with 18 photoemission values from three groups, mostly of simple oxides on GaN. A change of insulator within one group's values was 0.63 eV off, against 1.03 eV for predicting no change, but among the metal oxides alone it was hardly better than predicting no change. Barriers for electrons failed the same check (1.6 eV off, no better than no change), and oxynitrides, the interface's own dipole and the other properties are unchecked.", "properties": {"barrier for holes": {"bar": "missed, with an error in a change of 0.63 eV, where 0.5 was allowed and predicting no change gives 1.03", "least_change_taken_as_resolved": "0.65 eV"}}, "failed": {"barrier for electrons": "an error in a change of 1.63 eV, against a bar of 0.50 and 1.60 for predicting no change"}}, "known_limit": "Against 12 measured cases on GaN and SiC, ten of this method's conduction edges were within about 0.8 eV, as often high as low. MgO's was about 3 eV too low, and that of an oxide of Al and Ti 1.5 eV too high. So a change in the barrier for electrons between insulators was no better than predicting none. Where our DFT code holds a lanthanide's 4f shell in the core, it uses pslibrary's PAW files with an added f projector. That projector was set by agreement with VASP, so a repeat in VASP isn't wholly independent.", "caveats": ["The learned potential treated Ho as Y. DFT has Ho with its 4f shell in the core, so the edges leave out any 4f levels.", "The learned potential treated Tb as Y. DFT has Tb with its 4f shell in the core, so the edges leave out any 4f levels.", "By our own rule, a cell is partly crystallised if its cations' strongest Bragg peak is over half a perfect crystal's. Glassy ones have 0.15 to 0.4 of it, and some lie between.", "The hybrid's gaps of these glasses can miss those of real films by about 2 eV either way. Silica's is 9.9 eV against a measured 8.9 (Afanas'ev and Stesmans, 2000), and MgO's barriers on GaN are 2.3 eV for holes and 0.1 for electrons, against a measured 1.2 and 2.8 (Supardan and colleagues, 2019)."], "quench_ps": 13.8, "partly_crystallised": false, "strongest_bragg_peak_of_the_cations": 0.356, "barriers_ev": {"electrons": 1.547, "holes": 0.934}, "r2scan_gap_at_one_k_point_ev": 2.325, "largest_force_left_ev_angstrom": 0.115, "structure_from_learned_potential": {"lattice_angstrom": [[9.567, 5.524, 0.0], [-9.567, 5.524, 0.0], [0.0, 0.0, 45.917]], "sites_fractional": [["Ga", 0.9983, 0.5008, 0.6024], ["Ga", 0.161, 0.8338, 0.6153], ["Ga", 0.9978, 0.0063, 0.6134], ["Ga", 0.1673, 0.3357, 0.6094], ["Ga", 0.3321, 0.6672, 0.6126], ["Ga", 0.3236, 0.1641, 0.6111], ["Ga", 0.5038, 0.5059, 0.6091], ["Ga", 0.663, 0.8376, 0.6128], ["Ga", 0.493, 0.9999, 0.6115], ["Ga", 0.6626, 0.3343, 0.6121], ["Ga", 0.8337, 0.673, 0.6139], ["Ga", 0.8263, 0.167, 0.6111], ["N", 0.1657, 0.6699, 0.5977], ["N", 0.3252, 0.9961, 0.5976], ["N", 0.1609, 0.1673, 0.5964], ["N", 0.3336, 0.5037, 0.5966], ["N", 0.4957, 0.8341, 0.5977], ["N", 0.4953, 0.3324, 0.5973], ["N", 0.6718, 0.6749, 0.5971], ["N", 0.831, 0.0029, 0.5976], ["N", 0.6605, 0.1678, 0.5972], ["N", 0.8309, 0.5037, 0.598], ["N", 0.999, 0.8378, 0.5992], ["N", 0.9968, 0.3329, 0.5963], ["Ga", 0.1695, 0.6702, 0.5542], ["Ga", 0.3321, 0.9991, 0.5552], ["Ga", 0.1657, 0.1656, 0.5544], ["Ga", 0.3337, 0.501, 0.5543], ["Ga", 0.5002, 0.8337, 0.5551], ["Ga", 0.4988, 0.3325, 0.5547], ["Ga", 0.6683, 0.6689, 0.5548], ["Ga", 0.8333, 0.9997, 0.5552], ["Ga", 0.6655, 0.1664, 0.5548], ["Ga", 0.8304, 0.5007, 0.554], ["Ga", 0.0004, 0.8344, 0.556], ["Ga", 0.9994, 0.331, 0.5534], ["N", 0.0, 0.5, 0.5405], ["N", 0.1667, 0.8333, 0.5405], ["N", 0.0, 0.0, 0.5405], ["N", 0.1667, 0.3333, 0.5405], ["N", 0.3333, 0.6667, 0.5405], ["N", 0.3333, 0.1667, 0.5405], ["N", 0.5, 0.5, 0.5405], ["N", 0.6667, 0.8333, 0.5405], ["N", 0.5, 0.0, 0.5405], ["N", 0.6667, 0.3333, 0.5405], ["N", 0.8333, 0.6667, 0.5405], ["N", 0.8333, 0.1667, 0.5405], ["Ga", 0.0, 0.5, 0.4979], ["Ga", 0.1667, 0.8333, 0.4979], ["Ga", 0.0, 0.0, 0.4979], ["Ga", 0.1667, 0.3333, 0.4979], ["Ga", 0.3333, 0.6667, 0.4979], ["Ga", 0.3333, 0.1667, 0.4979], ["Ga", 0.5, 0.5, 0.4979], ["Ga", 0.6667, 0.8333, 0.4979], ["Ga", 0.5, 0.0, 0.4979], ["Ga", 0.6667, 0.3333, 0.4979], ["Ga", 0.8333, 0.6667, 0.4979], ["Ga", 0.8333, 0.1667, 0.4979], ["N", 0.1667, 0.6667, 0.484], ["N", 0.3333, 1.0, 0.484], ["N", 0.1667, 0.1667, 0.484], ["N", 0.3333, 0.5, 0.484], ["N", 0.5, 0.8333, 0.484], ["N", 0.5, 0.3333, 0.484], ["N", 0.6667, 0.6667, 0.484], ["N", 0.8333, 1.0, 0.484], ["N", 0.6667, 0.1667, 0.484], ["N", 0.8333, 0.5, 0.484], ["N", 0.0, 0.8333, 0.484], ["N", 1.0, 0.3333, 0.484], ["Ga", 0.1667, 0.6667, 0.4414], ["Ga", 0.3333, 1.0, 0.4414], ["Ga", 0.1667, 0.1667, 0.4414], ["Ga", 0.3333, 0.5, 0.4414], ["Ga", 0.5, 0.8333, 0.4414], ["Ga", 0.5, 0.3333, 0.4414], ["Ga", 0.6667, 0.6667, 0.4414], ["Ga", 0.8333, 1.0, 0.4414], ["Ga", 0.6667, 0.1667, 0.4414], ["Ga", 0.8333, 0.5, 0.4414], ["Ga", 0.0, 0.8333, 0.4414], ["Ga", 1.0, 0.3333, 0.4414], ["N", 0.0, 0.5, 0.4274], ["N", 0.1667, 0.8333, 0.4274], ["N", 0.0, 0.0, 0.4274], ["N", 0.1667, 0.3333, 0.4274], ["N", 0.3333, 0.6667, 0.4274], ["N", 0.3333, 0.1667, 0.4274], ["N", 0.5, 0.5, 0.4274], ["N", 0.6667, 0.8333, 0.4274], ["N", 0.5, 0.0, 0.4274], ["N", 0.6667, 0.3333, 0.4274], ["N", 0.8333, 0.6667, 0.4274], ["N", 0.8333, 0.1667, 0.4274], ["Ga", 0.0, 0.5, 0.3848], ["Ga", 0.1667, 0.8333, 0.3848], ["Ga", 0.0, 0.0, 0.3848], ["Ga", 0.1667, 0.3333, 0.3848], ["Ga", 0.3333, 0.6667, 0.3848], ["Ga", 0.3333, 0.1667, 0.3848], ["Ga", 0.5, 0.5, 0.3848], ["Ga", 0.6667, 0.8333, 0.3848], ["Ga", 0.5, 0.0, 0.3848], ["Ga", 0.6667, 0.3333, 0.3848], ["Ga", 0.8333, 0.6667, 0.3848], ["Ga", 0.8333, 0.1667, 0.3848], ["N", 0.1667, 0.6667, 0.3709], ["N", 0.3333, 1.0, 0.3709], ["N", 0.1667, 0.1667, 0.3709], ["N", 0.3333, 0.5, 0.3709], ["N", 0.5, 0.8333, 0.3709], ["N", 0.5, 0.3333, 0.3709], ["N", 0.6667, 0.6667, 0.3709], ["N", 0.8333, 1.0, 0.3709], ["N", 0.6667, 0.1667, 0.3709], ["N", 0.8333, 0.5, 0.3709], ["N", 0.0, 0.8333, 0.3709], ["N", 1.0, 0.3333, 0.3709], ["H", 0.3333, 1.0, 0.3486], ["H", 0.1667, 0.1667, 0.3486], ["H", 0.3333, 0.5, 0.3486], ["H", 0.5, 0.8333, 0.3486], ["H", 0.6667, 0.6667, 0.3486], ["H", 0.6667, 0.1667, 0.3486], ["H", 0.8333, 0.5, 0.3486], ["H", 0.0, 0.8333, 0.3486], ["H", 1.0, 0.3333, 0.3486], ["Ga", 0.001, 0.4971, 0.9992], ["Ga", 0.1691, 0.8323, 0.0002], ["Ga", 0.0042, 0.0009, 0.0081], ["Ga", 0.1744, 0.3347, 0.9966], ["Ga", 0.3349, 0.6653, 0.0004], ["Ga", 0.3377, 0.165, 0.0007], ["Ga", 0.501, 0.5004, 0.0009], ["Ga", 0.6706, 0.8344, 0.9989], ["Ga", 0.5025, 0.0018, 0.0003], ["Ga", 0.6682, 0.333, 0.0001], ["Ga", 0.8336, 0.6664, 0.9993], ["Ga", 0.8366, 0.1673, 0.9962], ["N", 0.1659, 0.664, 0.014], ["N", 0.3347, 0.9979, 0.0146], ["N", 0.1708, 0.1687, 0.0141], ["N", 0.333, 0.4982, 0.0141], ["N", 0.5044, 0.8342, 0.0136], ["N", 0.5022, 0.3334, 0.0144], ["N", 0.6691, 0.6691, 0.014], ["N", 0.8361, 0.0021, 0.0131], ["N", 0.6729, 0.1672, 0.0134], ["N", 0.8365, 0.5012, 0.0136], ["N", 0.0009, 0.8319, 0.0143], ["N", 0.0036, 0.3305, 0.0119], ["Ga", 0.1664, 0.6657, 0.0563], ["Ga", 0.3338, 0.9996, 0.0567], ["Ga", 0.1694, 0.1698, 0.0572], ["Ga", 0.3329, 0.4996, 0.0563], ["Ga", 0.5004, 0.8333, 0.0562], ["Ga", 0.5009, 0.3337, 0.0566], ["Ga", 0.667, 0.6671, 0.0563], ["Ga", 0.8313, 0.0006, 0.0568], ["Ga", 0.668, 0.167, 0.056], ["Ga", 0.834, 0.5, 0.0562], ["Ga", 1.0, 0.8309, 0.0574], ["Ga", 0.0006, 0.3327, 0.0552], ["N", 0.0, 0.5, 0.0705], ["N", 0.1667, 0.8333, 0.0705], ["N", 0.0, 0.0, 0.0705], ["N", 0.1667, 0.3333, 0.0705], ["N", 0.3333, 0.6667, 0.0705], ["N", 0.3333, 0.1667, 0.0705], ["N", 0.5, 0.5, 0.0705], ["N", 0.6667, 0.8333, 0.0705], ["N", 0.5, 0.0, 0.0705], ["N", 0.6667, 0.3333, 0.0705], ["N", 0.8333, 0.6667, 0.0705], ["N", 0.8333, 0.1667, 0.0705], ["Ga", 0.0, 0.5, 0.1131], ["Ga", 0.1667, 0.8333, 0.1131], ["Ga", 0.0, 0.0, 0.1131], ["Ga", 0.1667, 0.3333, 0.1131], ["Ga", 0.3333, 0.6667, 0.1131], ["Ga", 0.3333, 0.1667, 0.1131], ["Ga", 0.5, 0.5, 0.1131], ["Ga", 0.6667, 0.8333, 0.1131], ["Ga", 0.5, 0.0, 0.1131], ["Ga", 0.6667, 0.3333, 0.1131], ["Ga", 0.8333, 0.6667, 0.1131], ["Ga", 0.8333, 0.1667, 0.1131], ["N", 0.1667, 0.6667, 0.1271], ["N", 0.3333, 1.0, 0.1271], ["N", 0.1667, 0.1667, 0.1271], ["N", 0.3333, 0.5, 0.1271], ["N", 0.5, 0.8333, 0.1271], ["N", 0.5, 0.3333, 0.1271], ["N", 0.6667, 0.6667, 0.1271], ["N", 0.8333, 1.0, 0.1271], ["N", 0.6667, 0.1667, 0.1271], ["N", 0.8333, 0.5, 0.1271], ["N", 0.0, 0.8333, 0.1271], ["N", 1.0, 0.3333, 0.1271], ["Ga", 0.1667, 0.6667, 0.1697], ["Ga", 0.3333, 1.0, 0.1697], ["Ga", 0.1667, 0.1667, 0.1697], ["Ga", 0.3333, 0.5, 0.1697], ["Ga", 0.5, 0.8333, 0.1697], ["Ga", 0.5, 0.3333, 0.1697], ["Ga", 0.6667, 0.6667, 0.1697], ["Ga", 0.8333, 1.0, 0.1697], ["Ga", 0.6667, 0.1667, 0.1697], ["Ga", 0.8333, 0.5, 0.1697], ["Ga", 0.0, 0.8333, 0.1697], ["Ga", 1.0, 0.3333, 0.1697], ["N", 0.0, 0.5, 0.1836], ["N", 0.1667, 0.8333, 0.1836], ["N", 0.0, 0.0, 0.1836], ["N", 0.1667, 0.3333, 0.1836], ["N", 0.3333, 0.6667, 0.1836], ["N", 0.3333, 0.1667, 0.1836], ["N", 0.5, 0.5, 0.1836], ["N", 0.6667, 0.8333, 0.1836], ["N", 0.5, 0.0, 0.1836], ["N", 0.6667, 0.3333, 0.1836], ["N", 0.8333, 0.6667, 0.1836], ["N", 0.8333, 0.1667, 0.1836], ["Ga", 0.0, 0.5, 0.2262], ["Ga", 0.1667, 0.8333, 0.2262], ["Ga", 0.0, 0.0, 0.2262], ["Ga", 0.1667, 0.3333, 0.2262], ["Ga", 0.3333, 0.6667, 0.2262], ["Ga", 0.3333, 0.1667, 0.2262], ["Ga", 0.5, 0.5, 0.2262], ["Ga", 0.6667, 0.8333, 0.2262], ["Ga", 0.5, 0.0, 0.2262], ["Ga", 0.6667, 0.3333, 0.2262], ["Ga", 0.8333, 0.6667, 0.2262], ["Ga", 0.8333, 0.1667, 0.2262], ["N", 0.1667, 0.6667, 0.2402], ["N", 0.3333, 1.0, 0.2402], ["N", 0.1667, 0.1667, 0.2402], ["N", 0.3333, 0.5, 0.2402], ["N", 0.5, 0.8333, 0.2402], ["N", 0.5, 0.3333, 0.2402], ["N", 0.6667, 0.6667, 0.2402], ["N", 0.8333, 1.0, 0.2402], ["N", 0.6667, 0.1667, 0.2402], ["N", 0.8333, 0.5, 0.2402], ["N", 0.0, 0.8333, 0.2402], ["N", 1.0, 0.3333, 0.2402], ["H", 0.3333, 1.0, 0.2624], ["H", 0.1667, 0.1667, 0.2624], ["H", 0.3333, 0.5, 0.2624], ["H", 0.5, 0.8333, 0.2624], ["H", 0.6667, 0.6667, 0.2624], ["H", 0.6667, 0.1667, 0.2624], ["H", 0.8333, 0.5, 0.2624], ["H", 0.0, 0.8333, 0.2624], ["H", 1.0, 0.3333, 0.2624], ["O", 0.7545, 0.4314, 0.7747], ["O", 0.2133, 0.9726, 0.8766], ["Tb", 0.3355, 0.5398, 0.8738], ["Ho", 0.1436, 0.504, 0.7378], ["Tb", 0.6559, 0.0268, 0.6798], ["Ho", 0.8161, 0.8464, 0.6801], ["O", 0.8406, 0.6732, 0.655], ["O", 0.4488, 0.3578, 0.6961], ["Ho", 0.6424, 0.1727, 0.9295], ["Ho", 0.9174, 0.564, 0.8065], ["Tb", 0.986, 0.5942, 0.6836], ["O", 0.649, 0.1323, 0.7691], ["O", 0.3355, 0.1601, 0.9613], ["O", 0.3419, 0.5441, 0.7185], ["O", 0.154, 0.6832, 0.7128], ["O", 0.4261, 0.2033, 0.7594], ["O", 0.9655, 0.1721, 0.8916], ["O", 0.8231, 0.1828, 0.6505], ["O", 0.9877, 0.4052, 0.6996], ["Ho", 0.2752, 0.7164, 0.8106], ["Ho", 0.4164, 0.9836, 0.8698], ["O", 0.157, 0.827, 0.9607], ["O", 0.6604, 0.3501, 0.6518], ["Ho", 0.948, 0.0675, 0.7432], ["Ho", 0.5346, 0.7232, 0.7401], ["Ho", 0.9981, 0.2302, 0.6784], ["O", 0.1401, 0.8002, 0.6555], ["O", 0.8289, 0.3351, 0.9009], ["O", 0.9225, 0.3489, 0.8333], ["O", 0.1862, 0.3256, 0.9567], ["O", 0.2565, 0.4066, 0.7724], ["O", 0.0961, 0.692, 0.8402], ["Ho", 0.0664, 0.3336, 0.7981], ["Ho", 0.0291, 0.328, 0.9299], ["Ho", 0.4044, 0.3324, 0.9321], ["O", 0.1691, 0.343, 0.6491], ["O", 0.966, 0.8888, 0.7169], ["O", 0.7417, 0.8939, 0.7676], ["Ho", 0.3486, 0.4894, 0.6731], ["Ho", 0.1694, 0.6701, 0.9337], ["O", 0.8464, 0.1582, 0.955], ["O", 0.6903, 0.8512, 0.9579], ["O", 0.8252, 0.6667, 0.9595], ["O", 0.8323, 0.0439, 0.703], ["O", 0.388, 0.9257, 0.7885], ["Tb", 0.1456, 0.0197, 0.6873], ["Tb", 0.8768, 0.9983, 0.9245], ["O", 0.9984, 0.653, 0.9042], ["O", 0.6475, 0.0029, 0.8978], ["Ho", 0.7878, 0.3126, 0.7377], ["O", 0.3272, 0.3446, 0.8869], ["O", 0.9879, 0.959, 0.8485], ["O", 0.3217, 0.0064, 0.7035], ["Tb", 0.599, 0.9514, 0.7973], ["Tb", 0.438, 0.5172, 0.8032], ["O", 0.8115, 0.5191, 0.7143], ["Ho", 0.6557, 0.6613, 0.9327], ["O", 0.6641, 0.8631, 0.6524], ["O", 0.6273, 0.4727, 0.9107], ["O", 0.6202, 0.1732, 0.7085], ["Tb", 0.7752, 0.6381, 0.7492], ["Tb", 0.2576, 0.9946, 0.9289], ["Tb", 0.3192, 0.8151, 0.682], ["O", 0.8944, 0.7338, 0.7896], ["Ho", 0.8889, 0.9197, 0.8068], ["O", 0.4636, 0.1582, 0.9063], ["O", 0.6753, 0.3329, 0.9604], ["O", 0.5464, 0.6043, 0.8491], ["Ho", 0.1415, 0.131, 0.8754], ["Tb", 0.8256, 0.5043, 0.9328], ["O", 0.4791, 0.0017, 0.652], ["O", 0.0243, 0.117, 0.7893], ["O", 0.5532, 0.5398, 0.7613], ["O", 0.1416, 0.1961, 0.713], ["Ho", 0.3563, 0.3375, 0.7396], ["O", 0.4587, 0.72, 0.7864], ["O", 0.4987, 0.5053, 0.9614], ["O", 0.4839, 0.355, 0.8224], ["O", 0.294, 0.1372, 0.6502], ["O", 0.5908, 0.1404, 0.8397], ["O", 0.5265, 0.5391, 0.648], ["O", 0.2459, 0.497, 0.8299], ["Ho", 0.5947, 0.4417, 0.8627], ["O", 0.3191, 0.6564, 0.6526], ["O", 0.0884, 0.0422, 0.9193], ["O", 0.6689, 0.6817, 0.7098], ["O", 0.152, 0.5075, 0.8997], ["Ho", 0.5636, 0.2473, 0.7966], ["O", 0.7468, 0.9792, 0.8333], ["Tb", 0.6556, 0.51, 0.6801], ["Ho", 0.9937, 0.7888, 0.8692], ["Ho", 0.7864, 0.1663, 0.8608], ["O", 0.5108, 0.0115, 0.9605], ["O", 0.4993, 0.6839, 0.9049], ["Ho", 0.4435, 0.0244, 0.7432], ["O", 0.3346, 0.6769, 0.9609], ["O", 0.9976, 0.486, 0.9579], ["O", 0.4347, 0.8084, 0.8488], ["O", 0.9927, 0.0156, 0.6539], ["O", 0.7976, 0.8125, 0.8975], ["O", 0.9636, 0.2877, 0.7535], ["O", 0.8181, 0.5525, 0.8514], ["Ho", 0.4761, 0.1855, 0.6755], ["Ho", 0.993, 0.5022, 0.8694], ["O", 0.4938, 0.8738, 0.7149], ["Ho", 0.4984, 0.8393, 0.9351], ["Ho", 0.6339, 0.8161, 0.8674], ["O", 0.0942, 0.5584, 0.7826], ["O", 0.3342, 0.8507, 0.9105]]}, "structure_after_r2scan": {"lattice_angstrom": [[9.567, 5.524, 0.0], [-9.567, 5.524, 0.0], [0.0, 0.0, 45.917]], "sites_fractional": [["Ga", 0.0, 0.5001, 0.6028], ["Ga", 0.1633, 0.833, 0.6155], ["Ga", 0.0004, 0.0055, 0.613], ["Ga", 0.1699, 0.3351, 0.6097], ["Ga", 0.3344, 0.6657, 0.6127], ["Ga", 0.3267, 0.1635, 0.6113], ["Ga", 0.506, 0.505, 0.6094], ["Ga", 0.6653, 0.8372, 0.6127], ["Ga", 0.4957, 0.9993, 0.6118], ["Ga", 0.6645, 0.3333, 0.6124], ["Ga", 0.8354, 0.6722, 0.6138], ["Ga", 0.8296, 0.1666, 0.6115], ["N", 0.1679, 0.6693, 0.598], ["N", 0.3278, 0.9956, 0.5978], ["N", 0.164, 0.167, 0.5965], ["N", 0.3359, 0.5028, 0.5966], ["N", 0.4976, 0.8335, 0.5978], ["N", 0.4978, 0.332, 0.5973], ["N", 0.6733, 0.6742, 0.5972], ["N", 0.8335, 0.0025, 0.5974], ["N", 0.6635, 0.1672, 0.5975], ["N", 0.8324, 0.5029, 0.598], ["N", 0.0015, 0.8369, 0.599], ["N", 0.9996, 0.3326, 0.5965], ["Ga", 0.1699, 0.6703, 0.5545], ["Ga", 0.3325, 0.999, 0.5554], ["Ga", 0.1661, 0.1657, 0.5546], ["Ga", 0.334, 0.5008, 0.5545], ["Ga", 0.5004, 0.8337, 0.5553], ["Ga", 0.499, 0.3325, 0.555], ["Ga", 0.6684, 0.6689, 0.555], ["Ga", 0.8336, 0.9997, 0.5553], ["Ga", 0.6658, 0.1663, 0.5551], ["Ga", 0.8306, 0.5006, 0.5543], ["Ga", 0.0007, 0.8343, 0.556], ["Ga", 0.9998, 0.3308, 0.5536], ["N", 0.0, 0.5, 0.5405], ["N", 0.1667, 0.8333, 0.5405], ["N", 0.0, 0.0, 0.5405], ["N", 0.1667, 0.3333, 0.5405], ["N", 0.3333, 0.6667, 0.5405], ["N", 0.3333, 0.1667, 0.5405], ["N", 0.5, 0.5, 0.5405], ["N", 0.6667, 0.8333, 0.5405], ["N", 0.5, 0.0, 0.5405], ["N", 0.6667, 0.3333, 0.5405], ["N", 0.8333, 0.6667, 0.5405], ["N", 0.8333, 0.1667, 0.5405], ["Ga", 0.0, 0.5, 0.4979], ["Ga", 0.1667, 0.8333, 0.4979], ["Ga", 0.0, 0.0, 0.4979], ["Ga", 0.1667, 0.3333, 0.4979], ["Ga", 0.3333, 0.6667, 0.4979], ["Ga", 0.3333, 0.1667, 0.4979], ["Ga", 0.5, 0.5, 0.4979], ["Ga", 0.6667, 0.8333, 0.4979], ["Ga", 0.5, 0.0, 0.4979], ["Ga", 0.6667, 0.3333, 0.4979], ["Ga", 0.8333, 0.6667, 0.4979], ["Ga", 0.8333, 0.1667, 0.4979], ["N", 0.1667, 0.6667, 0.484], ["N", 0.3333, 1.0, 0.484], ["N", 0.1667, 0.1667, 0.484], ["N", 0.3333, 0.5, 0.484], ["N", 0.5, 0.8333, 0.484], ["N", 0.5, 0.3333, 0.484], ["N", 0.6667, 0.6667, 0.484], ["N", 0.8333, 1.0, 0.484], ["N", 0.6667, 0.1667, 0.484], ["N", 0.8333, 0.5, 0.484], ["N", 0.0, 0.8333, 0.484], ["N", 1.0, 0.3333, 0.484], ["Ga", 0.1667, 0.6667, 0.4414], ["Ga", 0.3333, 1.0, 0.4414], ["Ga", 0.1667, 0.1667, 0.4414], ["Ga", 0.3333, 0.5, 0.4414], ["Ga", 0.5, 0.8333, 0.4414], ["Ga", 0.5, 0.3333, 0.4414], ["Ga", 0.6667, 0.6667, 0.4414], ["Ga", 0.8333, 1.0, 0.4414], ["Ga", 0.6667, 0.1667, 0.4414], ["Ga", 0.8333, 0.5, 0.4414], ["Ga", 0.0, 0.8333, 0.4414], ["Ga", 1.0, 0.3333, 0.4414], ["N", 0.0, 0.5, 0.4274], ["N", 0.1667, 0.8333, 0.4274], ["N", 0.0, 0.0, 0.4274], ["N", 0.1667, 0.3333, 0.4274], ["N", 0.3333, 0.6667, 0.4274], ["N", 0.3333, 0.1667, 0.4274], ["N", 0.5, 0.5, 0.4274], ["N", 0.6667, 0.8333, 0.4274], ["N", 0.5, 0.0, 0.4274], ["N", 0.6667, 0.3333, 0.4274], ["N", 0.8333, 0.6667, 0.4274], ["N", 0.8333, 0.1667, 0.4274], ["Ga", 0.0, 0.5, 0.3848], ["Ga", 0.1667, 0.8333, 0.3848], ["Ga", 0.0, 0.0, 0.3848], ["Ga", 0.1667, 0.3333, 0.3848], ["Ga", 0.3333, 0.6667, 0.3848], ["Ga", 0.3333, 0.1667, 0.3848], ["Ga", 0.5, 0.5, 0.3848], ["Ga", 0.6667, 0.8333, 0.3848], ["Ga", 0.5, 0.0, 0.3848], ["Ga", 0.6667, 0.3333, 0.3848], ["Ga", 0.8333, 0.6667, 0.3848], ["Ga", 0.8333, 0.1667, 0.3848], ["N", 0.1667, 0.6667, 0.3709], ["N", 0.3333, 1.0, 0.3709], ["N", 0.1667, 0.1667, 0.3709], ["N", 0.3333, 0.5, 0.3709], ["N", 0.5, 0.8333, 0.3709], ["N", 0.5, 0.3333, 0.3709], ["N", 0.6667, 0.6667, 0.3709], ["N", 0.8333, 1.0, 0.3709], ["N", 0.6667, 0.1667, 0.3709], ["N", 0.8333, 0.5, 0.3709], ["N", 0.0, 0.8333, 0.3709], ["N", 1.0, 0.3333, 0.3709], ["H", 0.3333, 1.0, 0.3486], ["H", 0.1667, 0.1667, 0.3486], ["H", 0.3333, 0.5, 0.3486], ["H", 0.5, 0.8333, 0.3486], ["H", 0.6667, 0.6667, 0.3486], ["H", 0.6667, 0.1667, 0.3486], ["H", 0.8333, 0.5, 0.3486], ["H", 0.0, 0.8333, 0.3486], ["H", 1.0, 0.3333, 0.3486], ["Ga", 0.002, 0.4962, 0.9989], ["Ga", 0.1693, 0.8297, 0.9996], ["Ga", 0.005, 0.0007, 0.0081], ["Ga", 0.17, 0.3315, 0.9975], ["Ga", 0.336, 0.6649, 0.0001], ["Ga", 0.3368, 0.1644, 1.0], ["Ga", 0.4986, 0.4967, 0.9996], ["Ga", 0.6694, 0.8328, 0.9992], ["Ga", 0.5019, 0.0011, 0.9996], ["Ga", 0.6668, 0.3326, 0.9987], ["Ga", 0.8327, 0.6661, 0.9989], ["Ga", 0.8362, 0.1668, 0.9965], ["N", 0.1669, 0.6625, 0.0138], ["N", 0.3341, 0.9967, 0.0142], ["N", 0.1716, 0.1676, 0.0145], ["N", 0.333, 0.497, 0.0137], ["N", 0.5043, 0.8344, 0.0136], ["N", 0.5021, 0.332, 0.014], ["N", 0.6671, 0.6664, 0.0136], ["N", 0.836, 0.0013, 0.0131], ["N", 0.6717, 0.1676, 0.0129], ["N", 0.8359, 0.5002, 0.0127], ["N", 0.0013, 0.8309, 0.0139], ["N", 0.001, 0.3296, 0.0127], ["Ga", 0.1666, 0.6655, 0.0562], ["Ga", 0.3337, 0.9996, 0.0563], ["Ga", 0.1698, 0.1697, 0.0572], ["Ga", 0.3332, 0.4995, 0.056], ["Ga", 0.5002, 0.8336, 0.0561], ["Ga", 0.5009, 0.3336, 0.0562], ["Ga", 0.6663, 0.6663, 0.056], ["Ga", 0.8314, 0.0007, 0.0568], ["Ga", 0.6676, 0.1672, 0.0556], ["Ga", 0.8337, 0.4995, 0.0557], ["Ga", 0.0001, 0.8307, 0.0571], ["Ga", 0.0001, 0.3327, 0.0554], ["N", 0.0, 0.5, 0.0705], ["N", 0.1667, 0.8333, 0.0705], ["N", 0.0, 0.0, 0.0705], ["N", 0.1667, 0.3333, 0.0705], ["N", 0.3333, 0.6667, 0.0705], ["N", 0.3333, 0.1667, 0.0705], ["N", 0.5, 0.5, 0.0705], ["N", 0.6667, 0.8333, 0.0705], ["N", 0.5, 0.0, 0.0705], ["N", 0.6667, 0.3333, 0.0705], ["N", 0.8333, 0.6667, 0.0705], ["N", 0.8333, 0.1667, 0.0705], ["Ga", 0.0, 0.5, 0.1131], ["Ga", 0.1667, 0.8333, 0.1131], ["Ga", 0.0, 0.0, 0.1131], ["Ga", 0.1667, 0.3333, 0.1131], ["Ga", 0.3333, 0.6667, 0.1131], ["Ga", 0.3333, 0.1667, 0.1131], ["Ga", 0.5, 0.5, 0.1131], ["Ga", 0.6667, 0.8333, 0.1131], ["Ga", 0.5, 0.0, 0.1131], ["Ga", 0.6667, 0.3333, 0.1131], ["Ga", 0.8333, 0.6667, 0.1131], ["Ga", 0.8333, 0.1667, 0.1131], ["N", 0.1667, 0.6667, 0.1271], ["N", 0.3333, 1.0, 0.1271], ["N", 0.1667, 0.1667, 0.1271], ["N", 0.3333, 0.5, 0.1271], ["N", 0.5, 0.8333, 0.1271], ["N", 0.5, 0.3333, 0.1271], ["N", 0.6667, 0.6667, 0.1271], ["N", 0.8333, 1.0, 0.1271], ["N", 0.6667, 0.1667, 0.1271], ["N", 0.8333, 0.5, 0.1271], ["N", 0.0, 0.8333, 0.1271], ["N", 1.0, 0.3333, 0.1271], ["Ga", 0.1667, 0.6667, 0.1697], ["Ga", 0.3333, 1.0, 0.1697], ["Ga", 0.1667, 0.1667, 0.1697], ["Ga", 0.3333, 0.5, 0.1697], ["Ga", 0.5, 0.8333, 0.1697], ["Ga", 0.5, 0.3333, 0.1697], ["Ga", 0.6667, 0.6667, 0.1697], ["Ga", 0.8333, 1.0, 0.1697], ["Ga", 0.6667, 0.1667, 0.1697], ["Ga", 0.8333, 0.5, 0.1697], ["Ga", 0.0, 0.8333, 0.1697], ["Ga", 1.0, 0.3333, 0.1697], ["N", 0.0, 0.5, 0.1836], ["N", 0.1667, 0.8333, 0.1836], ["N", 0.0, 0.0, 0.1836], ["N", 0.1667, 0.3333, 0.1836], ["N", 0.3333, 0.6667, 0.1836], ["N", 0.3333, 0.1667, 0.1836], ["N", 0.5, 0.5, 0.1836], ["N", 0.6667, 0.8333, 0.1836], ["N", 0.5, 0.0, 0.1836], ["N", 0.6667, 0.3333, 0.1836], ["N", 0.8333, 0.6667, 0.1836], ["N", 0.8333, 0.1667, 0.1836], ["Ga", 0.0, 0.5, 0.2262], ["Ga", 0.1667, 0.8333, 0.2262], ["Ga", 0.0, 0.0, 0.2262], ["Ga", 0.1667, 0.3333, 0.2262], ["Ga", 0.3333, 0.6667, 0.2262], ["Ga", 0.3333, 0.1667, 0.2262], ["Ga", 0.5, 0.5, 0.2262], ["Ga", 0.6667, 0.8333, 0.2262], ["Ga", 0.5, 0.0, 0.2262], ["Ga", 0.6667, 0.3333, 0.2262], ["Ga", 0.8333, 0.6667, 0.2262], ["Ga", 0.8333, 0.1667, 0.2262], ["N", 0.1667, 0.6667, 0.2402], ["N", 0.3333, 1.0, 0.2402], ["N", 0.1667, 0.1667, 0.2402], ["N", 0.3333, 0.5, 0.2402], ["N", 0.5, 0.8333, 0.2402], ["N", 0.5, 0.3333, 0.2402], ["N", 0.6667, 0.6667, 0.2402], ["N", 0.8333, 1.0, 0.2402], ["N", 0.6667, 0.1667, 0.2402], ["N", 0.8333, 0.5, 0.2402], ["N", 0.0, 0.8333, 0.2402], ["N", 1.0, 0.3333, 0.2402], ["H", 0.3333, 1.0, 0.2624], ["H", 0.1667, 0.1667, 0.2624], ["H", 0.3333, 0.5, 0.2624], ["H", 0.5, 0.8333, 0.2624], ["H", 0.6667, 0.6667, 0.2624], ["H", 0.6667, 0.1667, 0.2624], ["H", 0.8333, 0.5, 0.2624], ["H", 0.0, 0.8333, 0.2624], ["H", 1.0, 0.3333, 0.2624], ["O", 0.7689, 0.4177, 0.7774], ["O", 0.2335, 0.9769, 0.8759], ["Tb", 0.3405, 0.5214, 0.8747], ["Ho", 0.1514, 0.4977, 0.7377], ["Tb", 0.6644, 0.0289, 0.6808], ["Ho", 0.8221, 0.8468, 0.6789], ["O", 0.8434, 0.6742, 0.6547], ["O", 0.4524, 0.3542, 0.696], ["Ho", 0.6592, 0.1722, 0.9299], ["Ho", 0.9322, 0.5666, 0.8048], ["Tb", 0.9922, 0.5912, 0.6844], ["O", 0.6532, 0.1244, 0.769], ["O", 0.3367, 0.1573, 0.9608], ["O", 0.3508, 0.5435, 0.7187], ["O", 0.1618, 0.678, 0.7135], ["O", 0.439, 0.2052, 0.7597], ["O", 0.9679, 0.16, 0.8934], ["O", 0.8335, 0.1831, 0.6509], ["O", 0.997, 0.4023, 0.6999], ["Ho", 0.2861, 0.7085, 0.8101], ["Ho", 0.4362, 0.9866, 0.8705], ["O", 0.1612, 0.8149, 0.9602], ["O", 0.6641, 0.3471, 0.652], ["Ho", 0.9583, 0.0671, 0.7432], ["Ho", 0.542, 0.7218, 0.7401], ["Ho", 0.0064, 0.2278, 0.6789], ["O", 0.1462, 0.8005, 0.6558], ["O", 0.8379, 0.3329, 0.9007], ["O", 0.9394, 0.3373, 0.8349], ["O", 0.1597, 0.3069, 0.9586], ["O", 0.2664, 0.4047, 0.7721], ["O", 0.1141, 0.6855, 0.8397], ["Ho", 0.0768, 0.3313, 0.7978], ["Ho", 0.0244, 0.3214, 0.9295], ["Ho", 0.4432, 0.3225, 0.9296], ["O", 0.1749, 0.342, 0.6494], ["O", 0.9684, 0.8762, 0.7167], ["O", 0.7716, 0.8712, 0.7637], ["Ho", 0.3542, 0.4864, 0.6735], ["Ho", 0.1787, 0.6615, 0.9326], ["O", 0.8382, 0.156, 0.9552], ["O", 0.6876, 0.8457, 0.9585], ["O", 0.8262, 0.6707, 0.9591], ["O", 0.8434, 0.0413, 0.7028], ["O", 0.3864, 0.9136, 0.7872], ["Tb", 0.1523, 0.0167, 0.6873], ["Tb", 0.8866, 0.9905, 0.9271], ["O", 0.012, 0.653, 0.9029], ["O", 0.6423, 0.0017, 0.8968], ["Ho", 0.7956, 0.3119, 0.7389], ["O", 0.3346, 0.33, 0.8886], ["O", 0.0021, 0.953, 0.8486], ["O", 0.3303, 0.0053, 0.7038], ["Tb", 0.5954, 0.9544, 0.8016], ["Tb", 0.4525, 0.5176, 0.8025], ["O", 0.8226, 0.5247, 0.7158], ["Ho", 0.6506, 0.6578, 0.9328], ["O", 0.6696, 0.8636, 0.6522], ["O", 0.6452, 0.483, 0.9087], ["O", 0.6289, 0.1765, 0.7092], ["Tb", 0.8071, 0.682, 0.7471], ["Tb", 0.2665, 0.987, 0.9291], ["Tb", 0.3274, 0.8121, 0.6826], ["O", 0.916, 0.7391, 0.7903], ["Ho", 0.899, 0.9181, 0.8073], ["O", 0.48, 0.157, 0.9069], ["O", 0.6678, 0.334, 0.9583], ["O", 0.5592, 0.6069, 0.8493], ["Ho", 0.1442, 0.1211, 0.877], ["Tb", 0.8376, 0.5139, 0.9322], ["O", 0.4858, 0.0025, 0.6523], ["O", 0.0283, 0.1145, 0.7896], ["O", 0.5642, 0.5406, 0.7597], ["O", 0.148, 0.1922, 0.7132], ["Ho", 0.3732, 0.342, 0.7399], ["O", 0.4787, 0.724, 0.7871], ["O", 0.4982, 0.4919, 0.9601], ["O", 0.5075, 0.3617, 0.8225], ["O", 0.3025, 0.1379, 0.6504], ["O", 0.6045, 0.1281, 0.8372], ["O", 0.5295, 0.5347, 0.6484], ["O", 0.2603, 0.4953, 0.8296], ["Ho", 0.6227, 0.4588, 0.8608], ["O", 0.3241, 0.652, 0.6527], ["O", 0.0904, 0.021, 0.9186], ["O", 0.6723, 0.6871, 0.7081], ["O", 0.1556, 0.4972, 0.8996], ["Ho", 0.5776, 0.2494, 0.7962], ["O", 0.7601, 0.9741, 0.8343], ["Tb", 0.6624, 0.5093, 0.6814], ["Ho", 0.029, 0.791, 0.8665], ["Ho", 0.7985, 0.1591, 0.861], ["O", 0.51, 0.01, 0.9597], ["O", 0.498, 0.6816, 0.9045], ["Ho", 0.4515, 0.0228, 0.7437], ["O", 0.3443, 0.6766, 0.9605], ["O", 0.0007, 0.4846, 0.9577], ["O", 0.4524, 0.8208, 0.846], ["O", 0.9995, 0.0159, 0.6535], ["O", 0.7898, 0.8135, 0.8993], ["O", 0.971, 0.2833, 0.7535], ["O", 0.8393, 0.553, 0.8497], ["Ho", 0.4827, 0.1844, 0.6762], ["Ho", 0.0015, 0.4961, 0.8686], ["O", 0.5026, 0.8747, 0.7156], ["Ho", 0.5042, 0.8407, 0.9346], ["Ho", 0.6373, 0.8136, 0.8679], ["O", 0.1053, 0.552, 0.7824], ["O", 0.3384, 0.8421, 0.9095]]}, "definitions": "The barrier for holes is the channel's valence edge less the insulator's, and that for electrons is the insulator's conduction edge less the channel's. By our own rule, the glass's valence edge passes over one filled level for every 20 anions, which in oxides usually puts it 0.2 to 0.7 eV under the highest, and with nitrogen can put it further. Its conduction edge passes over up to as many empty levels that are spread over fewer than ten atoms.", "run_times": ["r²SCAN and HSE06 on the channel's crystal in our DFT code (4 atoms): 11 s on 16 vCPUs (Intel Xeon).", "melt, quench and vibrations of the glass with PET-MAD, 6 runs (100 atoms): 1,574 to 2,303 s each on 4 vCPUs (AMD EPYC).", "r²SCAN relaxation of the glass in our DFT code, 6 runs (100 atoms): 156 to 821 s each on 16 vCPUs (Intel Xeon).", "levels of the glass in our DFT code, once with HSE06 and twice with dielectric-dependent PBE0, 6 runs (100 atoms): 279 to 412 s each on 16 vCPUs (Intel Xeon).", "melt and quench of the insulator on the channel with PET-MAD, 10 runs (277 atoms): 1,018 to 1,668 s each on 16 vCPUs (AMD EPYC, Intel Xeon).", "r²SCAN relaxation of the stack in our DFT code, 10 runs (367 atoms): 506 to 713 s each on 16 vCPUs (Intel Xeon)."]}